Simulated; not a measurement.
{"formula": "Gd5Mo2O12", "space_group": "P1", "property": "effective masses", "method": {"name": "r²SCAN+U without spin–orbit coupling or phonons, as the bare bands' conductivity masses, averaged over each edge's carriers at 300 K", "program": "The DFT code and BoltzTraP2 26.3.1"}, "notes": ["A carrier's mass is the harmonic mean over directions.", "The distance to the next band is the least at one k-point, among the states within 0.1 eV of the edge.", "A density-of-states mass is that of one band with both spins which would hold as many carriers.", "Spin–orbit coupling on its heavy atoms can change the masses markedly.", "The moments are held in their order, which a real crystal may have lost at 300 K. Another order, even of nearly the same energy, can halve or double a heavy mass.", "Values are capped at 50 mₑ. A heavier mass is only rough, and the interpolation's noise can make it far too light.", "These masses can depend strongly on the U, and with the same U two codes differed by a quarter in one of our tests. Real carriers in such a crystal may hop as small polarons, which are left out.", "Coordinates of k are in the reciprocal axes of the conventional cell.", "The remaining notes are on the crystal's structure and ground state.", "The gap in r²SCAN+U may be too narrow, but a U on Mo or W can also open a gap in a crystal that is really a metal.", "r²SCAN+U can choose the wrong magnetic order, or give one to a crystal that really has none.", "With a U, an order of the d orbitals can distort a crystal far more than it really does."], "caution": "Some of these results are doubtful; see the notes after them.", "structure": {"cell": {"a": 5.845, "b": 6.864, "c": 7.565, "alpha": 106.05, "beta": 90.11, "gamma": 115.11}, "sites": [["Gd", "1a", 0, 0, 0], ["Gd", "1a", 0.0005, 0.9864, 0.4656], ["Gd", "1a", 0.3074, 0.6113, 0.1365], ["Gd", "1a", 0.6128, 0.2226, 0.2793], ["Gd", "1a", 0.6225, 0.2349, 0.8144], ["Mo", "1a", 0.0944, 0.6101, 0.6397], ["Mo", "1a", 0.5468, 0.6109, 0.6338], ["O", "1a", 0.2115, 0.9195, 0.2139], ["O", "1a", 0.214, 0.9248, 0.7174], ["O", "1a", 0.3116, 0.6107, 0.8372], ["O", "1a", 0.3201, 0.6096, 0.4409], ["O", "1a", 0.4036, 0.2975, 0.06], ["O", "1a", 0.4081, 0.2777, 0.5603], ["O", "1a", 0.7171, 0.9235, 0.2169], ["O", "1a", 0.7402, 0.9443, 0.7242], ["O", "1a", 0.8172, 0.6109, 0.8151], ["O", "1a", 0.8228, 0.6109, 0.4552], ["O", "1a", 0.8991, 0.2955, 0.5571], ["O", "1a", 0.9042, 0.3044, 0.0663]], "relaxed_in": "r²SCAN+U (U = 2.7 eV on Mo)", "starting_structure": "a guess, made by putting other elements into another crystal's structure, and relaxing or resizing it with learned potentials"}, "values": {"electron_mass_mₑ": 6.2, "electron_masses_by_direction_mₑ": {"at 16° from [110]": 4.8, "at 12° from [1−10]": 5.3, "at 12° from the normal to the ab plane": 12}, "electron_density_of_states_mass_mₑ": 5.2, "effective_density_of_conduction_states_at_300_K_per_cm3": 3e+20, "conduction_bottom_at": "zone-boundary point k = (0, 0.5, −0.5)", "distance_to_the_next_conduction_band_of_its_spin_eV": 0.05, "distance_to_the_conduction_bottom_of_the_other_spin_eV": 0.0, "hole_mass_mₑ": 19, "hole_masses_by_direction_mₑ": {"at 4° from [10−1]": 12, "at 16° from the normal to the ac plane": 17, "at 13° from [1−11]": "over 50"}, "hole_density_of_states_mass_mₑ": 7.7, "effective_density_of_valence_states_at_300_K_per_cm3": 5.3e+20, "valence_top_at": "zone-boundary point k = (0.5, 0, −0.5)", "distance_to_the_next_valence_band_of_its_spin_eV": 0.68, "distance_to_the_valence_top_of_the_other_spin_eV": 0.65}, "ground_state": {"method": "r²SCAN+U", "program": "dft", "energy_above_hull_meV_per_atom": 0, "magnetic_order": "ferrimagnetic", "kind_of_order_is_decided_in_this_method": false}, "notes_on_the_results": {"notes": ["Holes, whose edge lies at the zone-boundary point k = (0.5, 0, −0.5): 11.6 mₑ at 4° from [10−1], 17.1 at 16° from the normal to the ac plane and 63 at 13° from [1−11], with a harmonic mean of 18.7. Their density-of-states mass, that of one band with both spins which would hold as many carriers as all their valleys do, is 7.67 mₑ. At the edge's own wavevector, the next band of its spin lies 0.77 eV lower. Among the states within 0.1 eV of the edge, that vertical distance falls to about 0.68 eV. The other spin's edge lies about 0.65 eV lower.", "The remaining notes are on the crystal's structure and ground state.", "The crystal's structure is within 0.1 Å of space group C2.", "The crystal's relaxation began in space group C2/m with 19 atoms in the primitive cell, and didn't keep that symmetry.", "The magnetic order is undecided, since the lowest states are too close to rank with confidence.", "Against the structure on which the magnetic orders were first compared, the lowest one's relaxation strains the crystal by up to 3.3% and shifts atoms by up to 0.13 Å.", "A U works against bonds between atoms of Mo or W, and favours moments in their place: in our tests with r²SCAN, it removed the pairs of MoO₂'s measured structure, and took the real La₂Mo₂O₇ from 9 to 67 meV per atom above the hull. Here such atoms have moments and lie near enough to bond, so those moments, the structure and any gap may be false."], "on_the_method": {"known_error": "We have no test on magnets or on bands as narrow as its electrons' and holes', whose masses depend strongly on the functional and the U, and whose real carriers often hop as small polarons."}}, "run_times": {"this_property": ["r²SCAN+U single point with band energies, 5 runs (19 atoms, 144 k-points, spin-polarised): from 48 s (bands at 7 k-points) to 2.4 min (bands at 301 k-points) on 16 vCPUs (AMD EPYC), summing to 9.0 min.", "BoltzTraP2, band interpolation and Boltzmann transport (19 atoms, 4 bands, 374 irreducible k-points): 8 s on 4 vCPUs (AMD EPYC).", "Together these used 2.4 vCPU-hours."]}}